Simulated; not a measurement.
{"formula": "HfRh7As2", "space_group": "I4/mmm", "property": "optical response and colour of a metal", "method": {"name": "r²SCAN", "program": "dft", "known_error": "In our tests on 21 metals, its reflectance near 633 nm missed the measured one by 4 percentage points in the median, but by 19 to 28 in copper, TiN and AuAl₂, and in an earlier test by 38 in VN."}, "notes": ["The spectrum is that of independent particles, without local fields or spin–orbit coupling. The free electrons' damping isn't calculated, but taken as 0.1 eV. The transitions between bands are smeared by 0.1 eV, and their lifetimes, which would smooth peaks and dips, are left out.", "A reflectance is a flat surface's at normal incidence, and the colour is that of its mirror reflection in daylight. They and ε are means over polarisations. The film is free-standing and has that mean ε, and the sunlight is AM1.5G. The sphere is far smaller than the wavelength, and a value for a range is a mean over photon energy.", "The lowest plasmon is taken as the first energy at which ε₁ rises through zero with an ε₂ under 2, or under 5 if that zero is sharp. The strongest peak of energy loss can lie far higher. Over 8 eV ε₁ often grazes zero, so the plasmon can be many eV wide, and another zero could have counted. Its energy hasn't been tested against measurement."], "values": {"unscreened_plasma_energy_of_free_electrons_eV": 3.98, "least_unscreened_plasma_energy_over_polarisations_eV": 2.81, "polarisation_of_plasmon_and_onset": "across c", "lowest_plasmon_eV": 19.07, "interband_onset_eV": null, "reflectance_percent": {"450 nm": 55, "550 nm": 58, "633 nm": 57, "650 nm": 57}, "permittivity_at_633_nm": {"ε1": 1.4, "ε2": 26}, "interband_ε2": {"0.5 eV": 57, "0.75 eV": 52, "1 eV": 41, "1.25 eV": 33, "1.5 eV": 31, "2 eV": 26, "3 eV": 15, "5 eV": 12}, "colour_CIELAB": {"L*": 80, "a*": 1, "b*": 2, "C*": 2}, "sunlight_absorbed_by_an_opaque_piece_percent": 40, "daylight_through_a_10_nm_film_percent": 19, "width_of_hyperbolic_range_eV": 0.0, "absorption_of_a_small_sphere_in_water_um2_per_um3": {"400 to 700 nm": 13, "700 to 1350 nm": 4.5}, "mean_interband_ε2_from_800_to_2500_nm": 42}, "structure": {"cell": {"a": 3.981, "c": 19.267}, "sites": [["Hf", "2a", 0, 0, 0], ["Rh", "2b", 0, 0, 0.5], ["Rh", "4d", 0, 0.5, 0.25], ["Rh", "8g", 0, 0.5, 0.1005], ["As", "4e", 0, 0, 0.3248]], "relaxed_in": "r²SCAN", "starting_structure": "a calculated one from the Alexandria database"}, "ground_state": {"method": "r²SCAN", "program": "dft", "energy_above_hull_meV_per_atom": 15, "magnetic_order": "none"}, "notes_on_the_results": {"notes": ["The free electrons' plasma energy is 3.98 eV (4.4 across c and 2.8 along c). The plasmon is given for light polarised across c, where the crystal conducts best. That polarisation's ε₁ first rises through zero at 1.27 eV, but with an ε₂ of 26 that is too damped to count as a plasmon. The lowest zero that is sharp, or has little loss, is the plasmon at 19.07 eV.", "Up to 8 eV, the mean ε₂ of the transitions between bands has a local peak of 14 at 4.2 eV. For light polarised across c, the ε₂ of the transitions between bands is already over 1 at 0.3 eV, the lowest energy that is looked at, so no onset is given. A clear window, in which it stays under 1 just above the plasmon, is looked for only where the plasmon lies under 5 eV.", "The absorption of a small sphere of it in water has no strong, clear peak between 0.5 and 5 eV, but rises to 45 μm² per μm³ by 5 eV. The sphere's plasmon needs ε₁ near −3.5 and a small ε₂.", "From 4.24 eV to 5.19 eV, ε₁ is negative for one polarisation and positive for another, and that is the widest of several such stretches. But to count as hyperbolic it has to be larger in size than ε₂ in both, and no such range is 0.05 eV wide. Within that stretch it comes nearest at 4.76 eV, where ε is −2.0 + 10i across c and 1.9 + 11i along c."]}, "run_times": {"this_property": ["r²SCAN single point with independent-particle optics (10 atoms, 512 k-points, 176 bands, k·p interpolation between the k-points): 2.5 min on 4 vCPUs (AMD EPYC)."]}}